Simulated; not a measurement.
{"formula": "LaRhHg", "space_group": "Cmcm", "property": "relaxed structure and formation energy", "method": {"name": "r²SCAN", "program": "our DFT code", "known_error": "On alloys and other crystals with few anions or none in our tests, it missed measured formation enthalpies by 0.05 eV per atom and volumes by 1.5% on average. Its competing phases and elements may have used any of our builds. Put on one zero, their energies agreed within 0.13 meV per atom in nine of ten, but about one magnetic run in fifty ended in another state."}, "notes": ["A learned potential took the relaxation's first steps, and DFT finished it. No distortion of lower symmetry was looked for, except any that an order of spins or orbitals brings, so the crystal may be unstable against one.", "The values with spin–orbit coupling rest on a further run, with no atom moved. All the others leave it out. In our tests on six compounds, our DFT code and VASP differed by 0.01 eV per atom on average in the coupling's effect on the formation energy.", "The hull is built from a list of measured and predicted phases of these elements, in the same method. Most of those were relaxed by a learned potential and then loosely by DFT, which in a few left the potential's cell as it was.", "In our tests the cohesive energies of 22 transition metals missed by 0.4 eV per atom on average, and a compound carries its elements' errors in proportion.", "The states at the Fermi level are averaged over about 0.1 eV.", "The formation energy is relative to double hcp La, fcc Rh and solid Hg."], "caution": "Some of these results are doubtful; see the notes after them.", "values": {"formation_energy_eV_per_atom": -0.691, "energy_above_hull_meV_per_atom": 0, "cohesive_energy_eV_per_atom": 3.97, "band_gap_eV": 0.0, "states_at_fermi_level_per_eV_per_atom": 0.5, "unenhanced_sommerfeld_coefficient_mJ_per_K2_per_mol_of_atoms": 1.18, "density_g_per_cm3": 10.4, "volume_Å3_per_atom": 23.54, "magnetic_order": "none", "formation_energy_with_spin_orbit_eV_per_atom": -0.713, "band_gap_with_spin_orbit_eV": 0.0, "states_at_fermi_level_with_spin_orbit_per_eV_per_atom": 0.5, "dimensions_of_bonding": 3, "is_polar": false, "nearest_neighbours_Å": {"Rh–Hg": 2.77, "La–Rh": 2.92}, "neighbours": {"La": "6 Rh (4 at 2.92 and 2 at 3.33 Å), 5 Hg (1 at 3.44 and 4 at 3.47 Å) and 6 La (2 at 3.96, 2 at 3.98 and 2 at 4.01 Å)", "Rh": "1 Hg at 2.77 Å, 2 Rh at 2.78 Å and 6 La (4 at 2.92 and 2 at 3.33 Å)", "Hg": "1 Rh at 2.77 Å, 4 Hg at 3.16 Å and 5 La (1 at 3.44 and 4 at 3.47 Å)"}, "lowest_mixture_of_other_formulas": [{"formula": "La2Rh2Hg", "space_group": "Cmmm", "share_of_atoms": 0.556, "formation_energy_eV_per_atom": -0.738, "structure_is_by_analogy": true}, {"formula": "LaRhHg2", "space_group": "Cmcm", "share_of_atoms": 0.444, "formation_energy_eV_per_atom": -0.582, "structure_is_from": "OQMD"}], "energy_above_that_mixture_meV_per_atom": -22}, "structure": {"cell": {"a": 3.958, "b": 17.793, "c": 4.012}, "sites": [["La", "4c", 0, 0.0964, 0.25], ["Rh", "4c", 0, 0.4457, 0.25], ["Hg", "4c", 0, 0.29, 0.25]], "relaxed_in": "r²SCAN", "before_relaxation": {"source": "a calculated one from the Alexandria database", "space_group": "Cmcm", "cell": {"a": 3.963, "b": 17.896, "c": 4.071}, "sites": [["La", "4c", 0, 0.0959, 0.25], ["Rh", "4c", 0, 0.4472, 0.25], ["Hg", "4c", 0, 0.2907, 0.25]]}}, "notes_on_the_results": {"notes": ["Learned potentials relaxed some other structures of this formula and put them higher, and DFT didn't calculate them, so one may still be lower. The nearest is in space group Pnma, and is estimated to lie about 25 meV per atom higher.", "The relaxed crystal is itself among the listed phases, one from Alexandria.", "No lower state came from starting with parallel or opposed spins."]}, "run_times": {"relaxation_and_ground_state": ["The learned potential PET-MAD, first guess at the structure, which DFT may not use (6 atoms): 11 s on 4 vCPUs (AMD EPYC).", "Our DFT code, r²SCAN single point, 11 runs: from 6 s (6 atoms, 240 k-points, light settings) to 59 s (12 atoms, 120 k-points, spin-polarised, light settings) on 4 vCPUs, summing to 3.4 min.", "Our DFT code, r²SCAN single point (12 atoms, 120 k-points, spin-polarised, light settings): 8 s on 16 vCPUs (AMD EPYC 9R45).", "Our DFT code, r²SCAN relaxation (6 atoms, 320 k-points, 7 steps): 16 s on 4 vCPUs (Intel Xeon 6975P-C).", "Our DFT code, r²SCAN single point with band energies (6 atoms, 360 k-points, bands at 270 k-points): 18 s on 4 vCPUs (Intel Xeon 6975P-C).", "Our DFT code, r²SCAN single point with density of states (6 atoms, 189 k-points, 1,512-point k-mesh for the density of states): 27 s on 4 vCPUs (Intel Xeon Platinum 8259CL).", "Our DFT code, r²SCAN+SOC single point with density of states (6 atoms, 189 k-points, 1,512-point k-mesh for the density of states): 2.6 min on 4 vCPUs (Intel Xeon Platinum 8124M).", "Together these used 31 vCPU-minutes."]}}